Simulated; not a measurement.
{"formula": "NdPd2Si", "space_group": "Pnma", "property": "orbital make-up of the electronic states", "method": {"name": "r²SCAN, with Löwdin's projections of the states", "program": "our DFT code", "known_error": "In our tests on 61 crystals, our DFT code and VASP agreed within 0.05 eV on a centre and 1 point on a share nine times in ten, but another choice of orbitals often changes a share by 10 to 60% of itself, and typically moves a centre by 0.1 eV, or by 0.3 for an early metal's d and 0.7 for a metal's p."}, "notes": ["Our DFT code projects the states on free atoms' orbitals, made orthogonal by Löwdin's method, and our own script averages over energy, so counts and shares are approximate.", "A shell's centre is the mean energy of the middle 80% of its filled states, over all its element's atoms, and its marks are the means around their 10% and 90% points. Its count includes its share of the bonds, so a formally empty shell has one too.", "Energies are from the Fermi level, and states are counted down to −12 eV, or −17 for Nd 5d and Si 3p. A shell may have gaps between its marks, so its centre is a mean and needn't be a level. Weight in a distant band can pull a mark far out, and the centre too.", "Densities of states are of both spins, and are converged to about 5%, except beside narrow peaks and in dips. Those at the Fermi level are averaged over about 0.1 eV, so beside a steep edge they take in its tail.", "The rest of the states lies in shells that aren't named, such as most elements' outer s, or in no orbital, as between the atoms. Most metals' empty p shells aren't projected on, so their neighbours' counts and shares take in part of that weight.", "The d shell of Nd is wide enough to take in part of the neighbours' states, so its weight in the filled states and at the Fermi level can be too high.", "The remaining notes are on the crystal's structure and ground state.", "Nd is calculated as trivalent, with its 4f electrons held in the core, so their moment and levels are left out. Its PAW file is pslibrary's, regenerated with an added f projector that was set by agreement with VASP."], "values": {"filled_shells": {"Nd 5d": {"electrons_per_atom": 2.1, "centre_eV": -2.86, "lower_mark_eV": -6.5, "upper_mark_eV": -0.5}, "Pd 4d": {"electrons_per_atom": 9.3, "centre_eV": -3.62, "lower_mark_eV": -5.1, "upper_mark_eV": -2.2}, "Si 3p": {"electrons_per_atom": 2.9, "centre_eV": -3.38, "lower_mark_eV": -5.7, "upper_mark_eV": -0.7}}, "states_at_the_fermi_level_per_eV_per_atom": 0.41, "mean_states_per_eV_per_atom_in_ranges_from_the_fermi_level": {"−1.5 to 0 eV": 0.44, "−0.3 to 0 eV": 0.34, "0 to 0.3 eV": 0.46, "0 to 1.5 eV": 0.47}, "shares_at_the_fermi_level_percent": {"Nd 5d": 35, "Si 3p": 25, "Pd 4d": 23, "the rest": 16}, "states_at_the_fermi_level_per_eV_per_atom_of_its_element": {"Nd 5d": 0.58, "Pd 4d": 0.19, "Si 3p": 0.41}}, "structure": {"cell": {"a": 7.555, "b": 6.904, "c": 5.676}, "sites": [["Nd", "4c", 0.0311, 0.25, 0.1459], ["Pd", "8d", 0.1736, 0.0524, 0.5928], ["Si", "4c", 0.3745, 0.25, 0.8513]], "relaxed_in": "r²SCAN", "starting_structure": "a calculated one from the Materials Project"}, "ground_state": {"method": "r²SCAN", "program": "our DFT code", "energy_above_hull_meV_per_atom": 0, "magnetic_order_without_4f_moments": "none"}, "notes_on_the_results": {"notes": ["Within 1.5 eV of the Fermi level the density of states, per eV and atom and averaged over about 0.1 eV, is highest (0.61) at −0.80 eV. Within 1.5 eV of the Fermi level it is lowest (0.28) at −0.40 eV."]}, "run_times": {"this_property": ["Our DFT code, r²SCAN single point with density of states (16 atoms, 150 k-points, 1,080-point k-mesh for the density of states): 63 s on 16 vCPUs (AMD EPYC)."]}}